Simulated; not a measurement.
{"formula": "LaCoSeO6", "space_group": "P312", "property": "Pockels effect", "method": {"name": "r²SCAN perturbation theory for χ⁽²⁾ and the Raman tensors, and r²SCAN+U (U = 2.3 eV on Co) for the Born charges and the vibrations at Γ, in a clamped cell at 0 K and at low optical frequency", "program": "The DFT code, with our own scripts for combining those by Veithen, Gonze and Ghosez's formula", "known_error": "In our tests on ten bulk crystals with gaps over 1.5 eV in r²SCAN, a main entry was typically 16% from the measured one and 0.6 to 1.3 times it, but three or four times off against films of AlN and GaN, and other entries were rougher."}, "notes": ["r is in Voigt's notation, with x along a and z along c. Symmetry gives the entries that aren't listed, and all change sign in the inverted crystal.", "Each largest value is over all polarisations of the light and directions of the field. The field's sense, which isn't given, is the one that makes r positive, and its parts' signs follow that.", "A field E changes the refractive index n by −n³rE/2.", "The remaining notes are on the crystal's structure and ground state.", "In a compound of low-spin Fe, Co or Ni without moments, the gap in r²SCAN+U can be too wide as well as too narrow."], "values": {"largest_r_pm_per_V": 0.93, "largest_n3r_pm_per_V": 10.3, "largest_n3r_over_the_permittivity_along_the_field_pm_per_V": 0.69, "of_the_largest_r": {"light_polarised": "at θ = 71° from z and φ = 0° from x", "field": "at θ = 90° from z and φ = 90° from x", "electrons_part_pm_per_V": 0.48, "ions_part_pm_per_V": 0.46, "clamped_permittivity_along_the_field": 14.9, "vibrations_that_give_most": [{"frequency_cm-1": 502, "part_pm_per_V": 0.64, "kinetic_energy": "71% on O and 21% on Co"}, {"frequency_cm-1": 120, "part_pm_per_V": -0.51, "kinetic_energy": "62% on La, 19% on O and 11% on Se"}, {"frequency_cm-1": 416, "part_pm_per_V": 0.3, "kinetic_energy": "53% on Se and 38% on Co"}]}, "r_pm_per_V": {"r22": -0.82, "r41": -0.32}, "electrons_parts_pm_per_V": {"r22": -0.53, "r41": 0.0}, "ions_parts_pm_per_V": {"r22": -0.29, "r41": -0.32}, "refractive_indices_for_light_polarised": {"across c": 2.247, "along c": 2.03}}, "structure": {"cell": {"a": 4.898, "c": 5.225}, "sites": [["La", "1a", 0, 0, 0], ["Co", "1d", "1/3", "2/3", 0.5], ["Se", "1f", "2/3", "1/3", 0.5], ["O", "6l", 0.383, 0.0144, 0.6968]], "relaxed_in": "r²SCAN+U (U = 2.3 eV on Co)", "starting_structure": "a guess, made by putting other elements into another crystal's structure, and relaxing or resizing it with learned potentials"}, "ground_state": {"method": "r²SCAN+U", "program": "dft", "energy_above_hull_meV_per_atom": 38, "magnetic_order": "none"}, "notes_on_the_results": {"notes": ["The electrons' response keeps r²SCAN's own gap, which is about 2.4 eV on its k-mesh, though a mesh can miss the band edges. The cell is clamped, as above its acoustic resonances, so the part that a piezoelectric strain adds is left out.", "The product n³r is largest for about the same light and field as r.", "The ratio of n³r to the clamped permittivity along the field is largest for about the same light and field as r.", "The third order and the refractive indices are calculated without the U, so their gap is usually narrower than the ground state's, and the electrons' response may be too large. With the U the electrons' mean linear susceptibility is 3.49, against 3.74 without it, which by Miller's rule would multiply χ⁽²⁾ by about 0.82. The clamped permittivity has the U, and so can be under n². The tests that give the known error had no crystal that needs a U."]}, "run_times": {"this_property": ["r²SCAN DFPT Raman tensors and χ⁽²⁾ with their ground state (9 atoms, 5×5×5 k-mesh, further k-points of its own for the field's response): 28 s on 16 vCPUs (AMD EPYC).", "r²SCAN+U DFPT Γ-point phonons, permittivity and Born charges with their ground state (9 atoms, 150 k-points, further k-points of its own for the field's response): 19 s on 16 vCPUs (AMD EPYC).", "Together these used 13 vCPU-minutes."]}}